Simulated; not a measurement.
{"property": "core-level binding energies and their shifts (XPS)", "surface": "bare Co(0001)", "species": "N2O (nitrous oxide), after a reaction on the surface. It is split into N2 (bonded to the surface's Co) and O (bonded to the surface's Co). Within the adsorbate 1 N–O bond opened.", "structure_from": "r²SCAN+rVV10 in our DFT code relaxed it, after a search with a learned potential. That search was for the whole adsorbate and met this product on the way, so other products may lie lower, and the barrier to it wasn't calculated. In that functional it lies at -3.82 eV from the clean slab and the free adsorbate.", "series": ["Core levels of the products of the adsorption of oxidants on bare Co(0001), changing the oxidant", "Core levels of the products of the adsorption of N2O on the close-packed faces of bare metals, changing the metal", "Core levels of the products of the adsorption of N2O on the metals, nitrides and oxides that meet in selective deposition, changing the surface"], "slab": "The slab was cut from the bulk crystal, with 4 atomic layers. The lowest 2 are held at the bulk's places. Here its cell has 64 Co, 2 N and O in all, on 0.84 nm², which makes 1.19 of the added species per nm².", "definition": "A binding energy is the energy that takes one electron out of that atom's core shell, with the other electrons relaxed and the nuclei held, as in the main line of an X-ray photoelectron spectrum (XPS). It counts from the Fermi level. For a shift from a gas, the clean face's work function is added. A shift is this line less the other, so that a positive one is a higher binding energy. Its initial-state part is the change in the depth of the shell's Kohn–Sham level without a hole, and its final-state part is the rest, which is negative where the hole is better screened. Satellites, multiplets and vibrations are left out.", "method": "Plane-wave PAW DFT in VASP 6.6.1, in r²SCAN, RPBE and PBEsol, all on that one structure, with a cutoff of 450 eV, real-space projectors, Gaussian smearing of 0.15 eV, a shifted 3×3 mesh, and the Coulomb kernel cut off across the vacuum. The PAW files are Co, N_GW and O. Each energy is the difference of two self-consistent total energies, with and without the hole (ΔSCF). The hole is spherical and has no spin, and the rest of the core is frozen. The runs are spin-polarised, with a free moment. The electron goes to the Fermi level. Our own classical correction, for a charge and its mirror image with the calculated dipole, takes out the repulsion of the hole's periodic images. Charges are Bader's, from critic2, and count the hole's own. They're only a rough guide to a shift, since a hole makes its atom's basin swell, and the border between two atoms of one element moves easily. So a species' gain of Bader electrons overstates what the hole draws from the slab, most of all where its atom is bonded to the surface. A bond here is a distance within about 0.4 Å of the sum of two covalent radii.", "scale": "The calculation gives only differences, so each functional is made to match one measured line of each element, which no shift depends on: O 1s at 539.9 eV in H2O gas (as given by Ozaki et al., 2016); N 1s at 405.52 eV in NH3 gas (as given by Jana and Herbert, 2023); Co 2p3/2 at 778.06 eV from the Fermi level in CoTe₂ (as given by Shelke et al., 2025).", "known_errors": "Our lab check was on faces of metals, clean and with atoms or small molecules. r²SCAN missed 19 measured shifts of the substrate's own top atoms by 0.07 eV on average, or 20% of their mean size (RPBE by 0.06 eV and PBEsol by 0.06 eV), and by 0.1 at most, and had the right sign in 15 of the 15 of 0.2 eV or more. It missed 34 binding energies by 0.20 eV on average, or 0.05% (RPBE by 0.26 eV and PBEsol by 0.27 eV), and by 0.7 at most. In a change of those from one species or surface to another it missed by 0.29 eV, or 23% of the changes' mean size. That met our own marks. The scale of Co is set in a metallic crystal, and carries over to other materials less well. On such scales r²SCAN's binding energies of gases were off from measurements by -0.1 to +0.1 eV for Sn, -1.2 to -0.3 eV for Ti, -1.1 to -0.3 eV for Cr, +0.3 to +0.4 eV for Fe and +0.2 to +0.9 eV for Co (at most 0.3%), and no other element was tested. A distance between such a line and another element's has that error too, and shifts between like compounds should be surer. On the molecules by which we chose the PAW files, r²SCAN's shifts differed on average from those of all-electron PySCF, whose whole core relaxes, by 0.03 eV for O (2%; 8 molecules; 0.05 eV in the final-state part alone), 0.04 eV for N (1%; 8 molecules; 0.02 eV in the final-state part alone) and 0.04 eV for Co (5%; 2 molecules; 0.17 eV in the final-state part alone). In tests on Al, Cu or Ru, a line moved by 0.02 eV on average and 0.07 at most with the holes twice as far apart, at the same coverage (6 holes, in PBEsol); by 0.01 eV on average and 0.02 at most with a finer k-mesh (6 holes, in PBEsol); by 0.04 eV on average and 0.14 at most with a cutoff of 600 eV and exact projectors (6 holes, in r²SCAN). At the top of a tall species the holes' distance moved one by 0.11 eV. No thicker slab of a metal was tested. No shift of a surface species from a free molecule was checked against measurements, and such a one also has the error of the face's vacuum level. The lines are for this coverage, and include the field of the species in the other cells. In three PBEsol tests outside metals, a quarter of the coverage moved a line by 0.14 to 0.37 eV, or 14 to 27% of the species' change to the vacuum level. A line also depends on its structure: bonds 0.02 Å shorter moved one molecule's Hf 4f by 0.22 eV.", "substrate": {"about": "Its own lines are of a hole in a supercell of 36 atoms of the bulk crystal, at the slab's calculated lattice. The scales' crystals have lattices of their own, so even a pure metal's line can differ a little from the one that sets its scale.", "binding_energy_eV": {"Co 2p3/2": {"r²SCAN": 778.42, "RPBE": 778.29, "PBEsol": 778.35}}, "clean_face's_work_function_eV": {"r²SCAN": 5.01, "RPBE": 4.78, "PBEsol": 5.1}, "work_function_with_the_species_in_r²SCAN_eV": 5.15}, "lines": [{"line": "O 1s", "atom": "O1", "which_is": "O, bonded to 3 Co of the surface", "atoms_like_it_with_itself": 1, "bond_lengths_ang": {"surface Co": [1.85, 1.85, 1.86]}, "height_over_the_clean_face's_outermost_heavy_atom_ang": 1.2, "binding_energy_eV": {"r²SCAN": 529.19, "RPBE": 529.49, "PBEsol": 529.73}, "shifts": [{"from": "free N2O's O bonded to N", "eV": {"r²SCAN": -7.6, "RPBE": -7.37, "PBEsol": -6.99}, "initial-state_part_in_r²SCAN_eV": -2.06, "final-state_part_in_r²SCAN_eV": -5.54}], "in_r²SCAN": {"bader_charge_without_and_with_the_hole_e": [-0.97, -0.71], "species'_gain_of_bader_electrons_with_the_hole": 0.76, "moment_without_and_with_the_hole_muB": [0.2, 0.1], "correction_for_the_hole's_images_already_included_eV": 0.0}}, {"line": "N 1s", "atom": "N2", "which_is": "N in N2, bonded to N, and to Co of the surface", "atoms_like_it_with_itself": 1, "bond_lengths_ang": {"N": [1.11], "surface Co": [1.86]}, "height_over_the_clean_face's_outermost_heavy_atom_ang": 2.0, "binding_energy_eV": {"r²SCAN": 400.11, "RPBE": 400.02, "PBEsol": 400.22}, "shifts": [{"from": "free N2O's N bonded to N", "eV": {"r²SCAN": -3.39, "RPBE": -3.47, "PBEsol": -3.15}, "initial-state_part_in_r²SCAN_eV": 1.05, "final-state_part_in_r²SCAN_eV": -4.44}], "in_r²SCAN": {"bader_charge_without_and_with_the_hole_e": [-0.52, -0.85], "species'_gain_of_bader_electrons_with_the_hole": 0.98, "correction_for_the_hole's_images_already_included_eV": 0.0}}, {"line": "N 1s", "atom": "N3", "which_is": "N in N2, bonded to N", "atoms_like_it_with_itself": 1, "bond_lengths_ang": {"N": [1.11]}, "height_over_the_clean_face's_outermost_heavy_atom_ang": 3.1, "binding_energy_eV": {"r²SCAN": 398.91, "RPBE": 398.78, "PBEsol": 398.9}, "shifts": [{"from": "free N2O's N bonded to N", "eV": {"r²SCAN": -4.6, "RPBE": -4.7, "PBEsol": -4.47}, "initial-state_part_in_r²SCAN_eV": 0.27, "final-state_part_in_r²SCAN_eV": -4.87}], "in_r²SCAN": {"bader_charge_without_and_with_the_hole_e": [0.32, -0.64], "species'_gain_of_bader_electrons_with_the_hole": 1.0, "moment_without_and_with_the_hole_muB": [-0.08, -0.23], "correction_for_the_hole's_images_already_included_eV": 0.0}}, {"line": "Co 2p3/2", "atom": "Co4", "which_is": "surface Co bonded to 9 Co, and to O of the species", "atoms_like_it_with_itself": 3, "bond_lengths_ang": {"Co": "2.41 to 2.57", "species O": [1.85]}, "height_over_the_clean_face's_outermost_heavy_atom_ang": 0.1, "doubt": "The atom has a moment, so its measured line is split by the hole's spin, and this is only about the mean of those parts.", "binding_energy_eV": {"r²SCAN": 778.45, "RPBE": 778.3, "PBEsol": 778.34}, "shifts": [{"from": "the substrate's own line", "eV": {"r²SCAN": 0.03, "RPBE": 0.01, "PBEsol": -0.01}, "initial-state_part_in_r²SCAN_eV": 0.02, "final-state_part_in_r²SCAN_eV": 0.01}], "in_r²SCAN": {"bader_charge_without_and_with_the_hole_e": [0.26, 0.11], "moment_without_and_with_the_hole_muB": [1.89, 0.57], "correction_for_the_hole's_images_already_included_eV": 0.0}}, {"line": "Co 2p3/2", "atom": "Co5", "which_is": "surface Co bonded to 9 Co, and to N of the species", "atoms_like_it_with_itself": 1, "bond_lengths_ang": {"Co": "2.43 to 2.55", "species N": [1.86]}, "height_over_the_clean_face's_outermost_heavy_atom_ang": 0.2, "doubt": "The atom has a moment, so its measured line is split by the hole's spin, and this is only about the mean of those parts.", "binding_energy_eV": {"r²SCAN": 778.36, "RPBE": 778.25, "PBEsol": 778.3}, "shifts": [{"from": "the substrate's own line", "eV": {"r²SCAN": -0.06, "RPBE": -0.05, "PBEsol": -0.05}, "initial-state_part_in_r²SCAN_eV": -0.26, "final-state_part_in_r²SCAN_eV": 0.2}], "in_r²SCAN": {"bader_charge_without_and_with_the_hole_e": [0.14, 0.05], "moment_without_and_with_the_hole_muB": [1.56, 0.42], "correction_for_the_hole's_images_already_included_eV": 0.0}}], "agreement_of_the_functionals": {"shifts_whose_sign_they_agree_on": 3, "shifts_whose_sign_they_disagree_on": 0, "other_shifts_within_0.1_eV_of_zero_in_one_or_more": 2, "their_mean_span": "0.24 eV, or 8% of the shifts' mean size"}, "clean_face's_top_atoms'_binding_energies_in_r²SCAN_eV": ["Co bonded to 9 Co, 0.0 Å deep: 778.28", "Co bonded to 12 Co, 1.9 Å deep: 778.47"], "structure": {"about": "In Å, with z along the outward normal. The atoms with lines are numbered, and the rest of the species and the slab's nearest atoms follow.", "cell_ang": [[9.853, 0.0, 0.0], [-4.927, 8.533, 0.0], [0.0, 0.0, 20.0]], "atoms": ["O1 0.00 0.00 0.00", "N2 2.50 1.46 0.85", "N3 2.49 1.46 1.96", "Co4 1.26 -0.75 -1.12", "Co5 2.52 1.46 -1.01", "Co -1.29 -0.73 -1.11", "Co -0.03 1.48 -1.12", "Co 2.45 0.03 -3.07", "Co 1.23 -2.11 -3.12", "Co 2.47 -2.84 -1.21", "Co 4.94 1.42 -1.21", "Co 3.69 3.59 -1.21", "Co 3.71 -0.72 -1.21", "Co -0.01 0.01 -3.11", "Co 0.00 -2.87 -1.22", "Co 3.67 2.14 -3.10", "Co 1.22 3.59 -1.21", "Co 1.24 2.13 -3.07", "Co 7.36 1.45 -1.22", "Co 3.69 -2.12 -3.13", "Co -1.23 -2.11 -3.11", "Co 4.92 0.01 -3.13", "Co 2.46 4.28 -3.13"]}, "run_times": ["the ground state of a slab in VASP, in PBEsol and then RPBE and then r²SCAN (67 atoms): 5,290 s on 16 vCPUs (AMD EPYC).", "a core hole of a slab in VASP, in PBEsol and then RPBE and then r²SCAN, 5 runs (67 atoms): 3,093 to 5,414 s each on 16 vCPUs (AMD EPYC, Intel Xeon)."]}